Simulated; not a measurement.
{"formula": "Mg5TiAu6", "space_group": "Immm", "property": "electric field gradients and quadrupole couplings", "method": {"name": "r²SCAN", "program": "dft", "known_error": "These runs use the DFT code's usual PAW data, as the ground state did."}, "notes": ["The gradients are for atoms at rest. Vzz is the tensor's principal value of largest size. A coupling is the size of eQVzz/h, for the isotope's tabulated quadrupole moment Q (Stone, IAEA, INDC(NDS)-0833, 2021). A site's number counts its element's sites in the structure's order.", "Spin–orbit coupling is left out, which can move the gradients at and beside Au. In our tests it moved some heavy elements' by next to nothing, and Bi's in Bi₂Se₃ by over half.", "The gradients are those of the magnetic state, whose order, uneven filling of the orbitals or slight distortion can give a site a gradient or an asymmetry that the structure's symmetry forbids. Where it makes a site's atoms differ, the largest is given. An NQR line leaves out the hyperfine field of that order, which would split it."], "caution": "Some of these results are doubtful; see the notes after them.", "structure": {"cell": {"a": 4.614, "b": 6.543, "c": 13.896}, "sites": [["Mg", "2a", 0, 0, 0], ["Mg", "4i", 0, 0, 0.3283], ["Mg", "4j", 0.5, 0, 0.1657], ["Ti", "2d", 0.5, 0, 0.5], ["Au", "4h", 0, 0.2323, 0.5], ["Au", "8l", 0, 0.2545, 0.1612]], "relaxed_in": "r²SCAN", "starting_structure": "a calculated one from the Alexandria database"}, "values": {"sites": {"Mg1": {"Vzz_1e21_V_per_m2": -0.88, "asymmetry": 0.44, "isotope": "25Mg", "quadrupole_coupling_size_MHz": 4.25, "highest_NQR_line_MHz": 1.23}, "Mg2": {"Vzz_1e21_V_per_m2": 0.37, "asymmetry": 0.69, "isotope": "25Mg", "quadrupole_coupling_size_MHz": 1.76, "highest_NQR_line_MHz": 0.489}, "Mg3": {"Vzz_1e21_V_per_m2": -0.25, "asymmetry": 0.38, "isotope": "25Mg", "quadrupole_coupling_size_MHz": 1.2, "highest_NQR_line_MHz": 0.351}, "Ti": {"Vzz_1e21_V_per_m2": -1.12, "asymmetry": 0.06, "isotope": "49Ti", "quadrupole_coupling_size_MHz": 6.68, "highest_NQR_line_MHz": 1.43}, "Au1": {"Vzz_1e21_V_per_m2": -2.83, "asymmetry": 0.89, "Vzz_axis": "along a", "isotope": "197Au", "quadrupole_coupling_size_MHz": 37.4, "highest_NQR_line_MHz": 21.0}, "Au2": {"Vzz_1e21_V_per_m2": -5.09, "asymmetry": 0.3, "Vzz_axis": "along its bonds to Mg and Ti", "isotope": "197Au", "quadrupole_coupling_size_MHz": 67.3, "highest_NQR_line_MHz": 34.1}}}, "ground_state": {"method": "r²SCAN", "program": "dft", "energy_above_hull_meV_per_atom": 22, "magnetic_order": "ferromagnetic"}, "notes_on_the_results": {"notes": ["At Au1, a coarser mesh of k-points changes the gradient by 8%.", "By Löwdin's projections in the DFT code, Au1's d orbitals hold 9.74 electrons, and dxy + dx²−y² − (dxz + dyz)/2 − dz² is +0.05, with z along the axis of Vzz; Au2's d orbitals hold 9.79 electrons, and dxy + dx²−y² − (dxz + dyz)/2 − dz² is +0.04, with z along the axis of Vzz. These counts move charge from anions to cations, so they compare only between sites with like neighbours, and to about 0.03 electron. A positive imbalance makes Vzz more positive, but uneven p orbitals, which aren't counted, often outweigh it.", "The gradient at Au1 and Au2 is less sure than the known error says. Those of linear gold(I) were 11 to 38% too small, and those of square-planar gold(III) up to 1.9 mm/s off, most of all where the measured one is near zero.", "At Mg1, Mg2, Mg3 and Ti, a coarser mesh of k-points may change the gradient by up to a quarter, or by 0.04 × 10²¹ V/m² where it is small.", "Where the asymmetry is near 1, Vzz's sign and axis say little.", "The remaining notes are on the crystal's structure and ground state.", "DFT often gives a metal weak moments that the real one lacks, so this one's may not be real."]}, "run_times": {"this_property": ["r²SCAN single point with electric field gradients (12 atoms, 960 k-points, spin-polarised): 3.5 min on 16 vCPUs (Intel Xeon).", "r²SCAN single point with electric field gradients on a coarser k-mesh as a check (12 atoms, 432 k-points, spin-polarised): 3.9 min on 4 vCPUs (Intel Xeon).", "r²SCAN single point (12 atoms, 432 k-points, spin-polarised): 56 s on 16 vCPUs (AMD EPYC).", "Together these used 87 vCPU-minutes."]}}